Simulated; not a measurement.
{"formula": "BaZn2", "space_group": "C2/c", "property": "surface energy and work function", "of": {"face": "(2 0 -1)", "termination": "Zn, with Ba at 0.71 Å beneath it as cut"}, "method": {"name": "r²SCAN on a slab", "program": "dft", "known_error": "In our r²SCAN tests, work functions were 0.2 eV too low on average and up to 0.7 (37 faces of 16 crystals), and five elements' mean surface energies within 21% of measurement; compounds' are untested."}, "notes": ["The surface stress is rough: in our test on one face of a metal, it went from 0.8 to 1.9 N/m with the mesh and the thickness.", "The cut breaks 27.6 Ba–Zn (3.30 to 3.75 Å), 8.3 Zn–Zn (2.70 to 2.91 Å) and 2.8 Ba–Ba (3.78 Å) bonds per nm², for the two new faces together.", "The slab is bare and stoichiometric. A learned potential (PET-OMat) chose its cut and starting positions, from which r²SCAN relaxed it. A reconstruction may have been missed, and no other thickness was tried."], "values": {"surface_energy_J_per_m2": 0.64, "work_function_eV": 2.69, "tensile_surface_stress_averaged_over_directions_N_per_m": 0.9, "outer_atoms_move_out_from_slab_middle_A": {"Zn": -0.36}}, "structure": {"cell": {"a": 9.519, "b": 7.549, "c": 5.049, "beta": 121.59}, "sites": [["Ba", "4e", 0, 0.1859, 0.25], ["Zn", "8f", 0.1665, 0.4046, 0.9159]], "relaxed_in": "r²SCAN", "starting_structure": "a calculated one from the Materials Project", "slab": {"atoms": 24, "thickness_A": 17.1, "surface_cell": {"a": 6.1, "b": 6.1, "gamma": 103.6}}}, "ground_state": {"method": "r²SCAN", "program": "dft", "energy_above_hull_meV_per_atom": 25, "magnetic_order": "none"}, "notes_on_the_results": {"notes": ["The remaining notes are on the crystal's structure and ground state.", "The crystal's structure is within 0.1 Å of space group Imma."]}, "run_times": {"this_property": ["The learned potential PET-OMat, first guess at the structure, which DFT may not use (6 atoms): 8 s on 4 vCPUs (AMD EPYC).", "The learned potential PET-OMat, screening and relaxations of candidate slabs, 3 runs (at most 112 atoms): from 56 s (1 face) to 2.6 min (12 faces) on 16 vCPUs (AMD EPYC), summing to 5.8 min.", "r²SCAN relaxation in a fixed cell, 3 runs (cell with vacuum): from 40 s (18 atoms, 48 k-points, 5 steps) to 76 s (24 atoms, 36 k-points, 6 steps) on 16 vCPUs (Intel Xeon), summing to 2.8 min.", "r²SCAN single point, 6 runs: from 15 s (6 atoms, 1,296 k-points) to 84 s (24 atoms, 81 k-points, cell with vacuum) on 16 vCPUs (Intel Xeon), summing to 3.9 min.", "Together these used 3.3 vCPU-hours.", "These runs were for 3 cuts of its faces together."]}}